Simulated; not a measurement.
{"formula": "Sr9Co2Mn5O21", "space_group": "C2/c", "property": "effective masses", "method": {"name": "r²SCAN+U without spin–orbit coupling or phonons, as the bare bands' conductivity masses, averaged over each edge's carriers at 300 K", "program": "The DFT code and BoltzTraP2 26.3.1"}, "notes": ["A carrier's mass is the harmonic mean over directions.", "The distance to the next band is the least at one k-point, among the states within 0.1 eV of the edge.", "The moments are held in their order, which a real crystal may have lost at 300 K. Another order, even of nearly the same energy, can halve or double a heavy mass.", "Values are capped at 50 mₑ. A heavier mass is only rough, and the interpolation's noise can make it far too light.", "These masses can depend strongly on the U, and with the same U two codes differed by a quarter in one of our tests. Real carriers in such a crystal may hop as small polarons, which are left out.", "The remaining notes are on the crystal's structure and ground state.", "In our tests on oxides, the gap in r²SCAN with a U missed measured ones by 0.5 eV on average, and was about as often too wide as too narrow.", "r²SCAN+U can choose the wrong magnetic order, or give one to a crystal that really has none.", "With a U, an order of the d orbitals can distort a crystal far more than it really does."], "caution": "Some of these results are doubtful; see the notes after them.", "values": {"electron_mass_mₑ": 46, "electron_masses_by_direction_mₑ": {"at 15° from [101]": 29, "along b": "over 50", "along [10−1]": "over 50"}, "electron_density_of_states_mass_mₑ": 14, "effective_density_of_conduction_states_at_300_K_per_cm3": 1.3e+21, "distance_to_the_next_conduction_band_of_its_spin_eV": 0.0, "hole_mass_mₑ": 40, "hole_masses_by_direction_mₑ": {"at 19° from c": 22, "at 19° from the normal to the bc plane": 41, "along b": "over 50"}, "hole_density_of_states_mass_mₑ": 16, "effective_density_of_valence_states_at_300_K_per_cm3": 1.6e+21, "distance_to_the_next_valence_band_of_its_spin_eV": 0.0}, "structure": {"cell": {"a": 16.623, "b": 9.592, "c": 13.204, "beta": 114.78}, "sites": [["Sr", "4e", 0, 0.574, 0.25], ["Sr", "8f", 0.0659, 0.0719, 0.9147], ["Sr", "8f", 0.1105, 0.3936, 0.0846], ["Sr", "8f", 0.1615, 0.0874, 0.2497], ["Sr", "8f", 0.2091, 0.428, 0.4139], ["Co", "8f", 0.1102, 0.2484, 0.5729], ["Mn", "4c", 0.25, 0.25, 0], ["Mn", "8f", 0.035, 0.2492, 0.3566], ["Mn", "8f", 0.1799, 0.2515, 0.7903], ["O", "4e", 0, 0.0975, 0.25], ["O", "8f", 0.0142, 0.165, 0.0546], ["O", "8f", 0.0621, 0.4096, 0.4465], ["O", "8f", 0.0758, 0.3248, 0.2503], ["O", "8f", 0.0785, 0.1601, 0.7026], ["O", "8f", 0.1355, 0.3143, 0.9024], ["O", "8f", 0.1413, 0.4071, 0.705], ["O", "8f", 0.1471, 0.1729, 0.4467], ["O", "8f", 0.2097, 0.1585, 0.0977], ["O", "8f", 0.2263, 0.0957, 0.9016], ["O", "8f", 0.233, 0.1899, 0.7023]], "relaxed_in": "r²SCAN+U (U = 2.3 eV on Co and 1.7 eV on Mn)", "starting_structure": "a calculated one from the Materials Project"}, "ground_state": {"method": "r²SCAN+U", "program": "dft", "energy_above_hull_meV_per_atom": 2, "magnetic_order": "antiferromagnetic", "kind_of_order_is_decided_in_this_method": false}, "notes_on_the_results": {"notes": ["Electrons: 28.7 mₑ at 15° from [101], 59 along b and 77 along [10−1], with a harmonic mean of 46.5. Their density-of-states mass, with all bands and valleys, is 14.2 mₑ. Two bands of one spin meet at the edge, to within 5 meV.", "Holes: 21.7 mₑ at 19° from c, 40.6 at 19° from the normal to the bc plane and 220 along b, with a harmonic mean of 39.8. Their density-of-states mass, with all bands and valleys, is 16.1 mₑ. At the edge's own wavevector, the next band of its spin lies 0.02 eV lower. Among the states within 0.1 eV of the edge, that vertical distance falls to zero.", "The magnetic cell is twice as large as the crystal's primitive cell. That folds the bands, so the next band can be the same one, brought from another wavevector.", "A check of the slopes at some points suggests that the interpolation makes the holes about 12% too heavy.", "The remaining notes are on the crystal's structure and ground state.", "The crystal's relaxation began in space group R-3c with 74 atoms in the primitive cell, and didn't keep that symmetry.", "The magnetic order is undecided, since the lowest states are too close to rank with confidence."], "on_the_method": {"known_error": "We have no test on magnets or on bands as narrow as its electrons' and holes', whose masses depend strongly on the functional and the U, and whose real carriers often hop as small polarons."}}, "run_times": {"this_property": ["r²SCAN+U single point with band energies, 12 runs (148 atoms, 24 k-points, spin-polarised): from 2.7 min (bands at 1 k-point) to 17 min (bands at 80 k-points) on 16 vCPUs (AMD EPYC), summing to 2.5 h.", "BoltzTraP2, band interpolation and Boltzmann transport (148 atoms, 72 bands, 76 irreducible k-points): 6 s on 4 vCPUs (AMD EPYC).", "Together these used 39 vCPU-hours."]}}